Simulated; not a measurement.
{"formula": "K2EuGeSe5", "space_group": "P2_1/c", "property": "relaxed structure and ground state", "method": {"name": "vdW-DF2", "program": "VASP 6.6.1", "in_general": "The crystal is relaxed with density functional theory in VASP, a plane-wave PAW code, using vdW-DF2, a nonlocal van der Waals functional, with spin. DFT starts from a learned potential's guess (PET-MAD or PET-OMat) where that lies near the starting structure, and from the starting structure too where the guess goes far. A few collinear magnetic orders are tried wherever a moment survives, and the relaxation keeps the starting symmetry unless such an order lowers it. All this is at 0 K, for perfectly ordered crystals, without zero-point energy, spin–orbit coupling or a Hubbard U. VASP gives the energies, forces and stresses, and our own optimiser moves the atoms and the cell, with the stress corrected for the finite cutoff.", "caveats": ["The ground state's runs didn't search the filling of the open d or f shell, so a state of lower energy, perhaps with a gap, may have been missed."]}, "caution": "Some of these results are doubtful; see the notes after them.", "values": {"volume_Å3_per_atom": 31.8, "density_g_per_cm3": 4.05, "formation_energy_eV_per_atom": -1.084, "band_gap_eV": 0.0, "magnetic_order": "antiferromagnetic", "net_spin_moment_μB_per_formula_unit": 0.0, "largest_atomic_spin_moment_μB": 6.75}, "structure": {"cell": {"a": 12.22, "b": 10.293, "c": 9.102, "beta": 89.39}, "sites": [["K", "4e", 0.0288, 0.2099, 0.0102], ["K", "4e", 0.2017, 0.5425, 0.8728], ["Eu", "4e", 0.4798, 0.2223, 0.1116], ["Ge", "4e", 0.2483, 0.0178, 0.8047], ["Se", "4e", 0.0639, 0.5071, 0.2035], ["Se", "4e", 0.2543, 0.652, 0.5037], ["Se", "4e", 0.2873, 0.2403, 0.8868], ["Se", "4e", 0.4071, 0.5302, 0.1369], ["Se", "4e", 0.419, 0.5715, 0.6703]], "relaxed_in": "vdW-DF2", "starting_structure": "a measured one from the Crystallography Open Database", "before_relaxation": {"space_group": "P2_1/c", "cell": {"a": 11.806, "b": 9.963, "c": 8.946, "beta": 91.19}, "sites": [["K", "4e", 0.0559, 0.1995, 0.0395], ["K", "4e", 0.1978, 0.5559, 0.8743], ["Eu", "4e", 0.4837, 0.2306, 0.1053], ["Ge", "4e", 0.253, 0.0207, 0.7908], ["Se", "4e", 0.0697, 0.5143, 0.1945], ["Se", "4e", 0.2468, 0.6306, 0.5004], ["Se", "4e", 0.2878, 0.2446, 0.8572], ["Se", "4e", 0.4037, 0.5381, 0.1352], ["Se", "4e", 0.4079, 0.566, 0.6589]]}}, "measured": ["Measured at 167 K: a = 11.806 Å, b = 9.963 Å, c = 8.946 Å and β = 91.19° (Evenson and Dorhout, Inorganic Chemistry, 2001; COD 4319633). The relaxed volume is 8.8% larger. In the measured cell, the relaxed fractional coordinates put the farthest atom 0.42 Å from its measured place. One Se atom's nearest Se in the measured crystal lies at 2.44 Å, and in the relaxed one those two lie 2.66 Å apart. Either the calculation or the measurement may be at fault, since published coordinates are often much less sure than the cell."], "notes_on_the_results": {"notes": ["Relaxed K₂EuGeSe₅: space group P2_1/c, 36 atoms in the primitive cell, 31.80 Å³ per atom, 4.05 g/cm³", "Neighbours: K1 has 6 Se at 3.36 to 3.69 Å. K2 has 7 Se at 3.23 to 3.59 Å. Eu has 9 Se at 3.14 to 3.67 Å. Ge has 4 Se (2 at 2.46, 1 at 2.51 and 1 at 2.52 Å) [GeSe₄ tetrahedron, angles 103 to 117°]. Se1 has 1 Ge at 2.46 Å and 6 K at 3.37 to 3.69 Å. Se2 has 1 Ge at 2.52 Å, 1 Se at 2.66 Å (Ge–Se–Se 103°), 3 K (1 at 3.43, 1 at 3.51 and 1 at 3.59 Å) and 1 Eu at 3.48 Å. Se3 has 1 Ge at 2.46 Å, 2 Eu at 3.14 and 3.44 Å and 2 K at 3.29 and 3.36 Å. Se4 has 1 Ge at 2.51 Å, 1 Se at 2.96 Å, 3 Eu (1 at 3.30, 1 at 3.34 and 1 at 3.67 Å) and 1 K at 3.50 Å. Se5 has 2 Se at 2.66 and 2.96 Å, 3 Eu (1 at 3.16, 1 at 3.17 and 1 at 3.23 Å) and 1 K at 3.23 Å. The shortest K–Ge distance is 3.81 Å and K–K 3.94 Å.", "DFT ends in this structure both from the starting structure and from a learned potential's guess.", "Formation energy: −1.084 eV per atom, from bcc K (space group Im-3m), bcc Eu (space group Im-3m, antiferromagnetic in vdW-DF2), Ge (space group Fd-3m) and trigonal Se (space group P3_121).", "Magnetism: undecided, since the lowest states are too close to rank with confidence. One has a net moment of 7.0 μB per formula unit, and the results here are for another, which is antiferromagnetic, with no net moment. Spins are opposed in all of the Eu–Eu pairs at 4.59 Å and in all at 5.03 Å. The spins form (001) layers 2.0 to 2.5 Å apart, two up and two down. The moments within atomic spheres, whose radii are about 0.4 of each atom's shortest bond and so grow with it, are Eu ±6.75 μB.", "This is the lowest state found from five collinear starts. On the structure relaxed from parallel spins, rougher runs with fewer k-points give the states these energies in meV per Eu, by the share of Eu–Eu pairs that are opposed: all at 4.58 Å, all at 5.02 Å, none at 5.75 Å and all at 12.21 Å, −1.4; this order (all at 4.58 Å, all at 5.02 Å, none at 5.75 Å and none at 12.21 Å), −1.1; none at 4.58 Å, all at 5.02 Å, all at 5.75 Å and none at 12.21 Å, −0.4; all at 4.58 Å, none at 5.02 Å, all at 5.75 Å and none at 12.21 Å, 0.0; parallel, 0. With each relaxed and with the full k-points, this state lies 1.4 meV per Eu below parallel spins. The order that is lowest in the list has no final run to set against this one, so the pattern of the opposed spins is in doubt.", "Band gap (vdW-DF2): none, or under 0.05 eV, as the valence and conduction bands touch or nearly do. The density of states at the Fermi level, averaged over about 0.1 eV, is 0.67 per eV per atom. But vdW-DF2 puts europium's filled 4f states too high, which often closes a gap. The electrons here nearly fill whole bands, so the real crystal may well be a semiconductor."], "on_the_method": {"caveats": ["The density of states at the Fermi level, averaged over about 0.1 eV, is 0.67 per eV per atom. But vdW-DF2 puts europium's filled 4f states too high, which often closes a gap.", "The order that is lowest in the list has no final run to set against this one, so the pattern of the opposed spins is in doubt."]}}, "run_times": {"this_calculation": ["The learned potential PET-OMat, first guess at the structure, which DFT may not use (36 atoms): 11 s on 4 vCPUs (Intel Xeon).", "VASP, vdW-DF2 single point, 10 runs (spin-polarised): from 7.3 min (36 atoms, 4 k-points, light settings) to 3.0 h (36 atoms, 54 k-points) on 32 vCPUs, summing to 8.8 h.", "The learned potential PET-OMat, finite-difference Hessian to precondition DFT's relaxation, 4 runs (36 atoms): 11 to 19 s each on 4 vCPUs, summing to 60 s.", "VASP, vdW-DF2 relaxation, 4 runs (36 atoms, spin-polarised): from 99 min (4 k-points, 8 steps) to 4.5 h (24 k-points, 9 steps) on 32 vCPUs (AMD EPYC), summing to 14 h.", "VASP, vdW-DF2 single point with band energies (36 atoms, 54 k-points, bands at 55 k-points, spin-polarised): 2.5 h on 32 vCPUs (AMD EPYC).", "Together these used 796 vCPU-hours."]}}